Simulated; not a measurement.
{"material": "amorphous Zn₀.₇Y₀.₃O₀.₇N₀.₃ on 4H-SiC", "family": "amorphous insulators on GaN and silicon carbide", "design": {"channel": "4H-SiC", "host": "Zn", "guest": "Y", "share": 0.3, "nitrogen": 0.3}, "what": "one periodic stack of amorphous Zn₀.₇Y₀.₃O₀.₇N₀.₃ and 4H-SiC(0001), with two interfaces", "formula": "Y18Zn42C120H24N22O48Si120", "method": "Quenched from the melt with the learned potential PET-MAD, and partly relaxed in r²SCAN with the channel's inner planes held. The barriers use this stack's line-up, HSE06 edges for the channel, and dielectric-dependent PBE0 edges for the vibrating glass. The channel is two mirrored halves, whose backs are capped with hydrogen and face each other across a gap.", "check_against_measurements": {"summary": "Barriers for holes were compared with 18 photoemission values from three groups, mostly of simple oxides on GaN. A change of insulator within one group's values was 0.63 eV off, against 1.03 eV for predicting no change, but among the metal oxides alone it was hardly better than predicting no change. Barriers for electrons failed the same check (1.6 eV off, no better than no change), and oxynitrides, the interface's own dipole and the other properties are unchecked.", "properties": {"barrier for holes": {"bar": "missed, with an error in a change of 0.63 eV, where 0.5 was allowed and predicting no change gives 1.03", "least_change_taken_as_resolved": "0.65 eV"}}, "failed": {"barrier for electrons": "an error in a change of 1.63 eV, against a bar of 0.50 and 1.60 for predicting no change"}}, "caveats": ["The hybrid's gaps of these glasses can miss those of real films by about 2 eV either way. Silica's is 9.9 eV against a measured 8.9 (Afanas'ev and Stesmans, 2000), and MgO's barriers on GaN are 2.3 eV for holes and 0.1 for electrons, against a measured 1.2 and 2.8 (Supardan and colleagues, 2019)."], "caution": "Some of these results are doubtful; see the notes after them.", "quench_ps": 13.8, "barriers_ev": {"electrons": -1.396, "holes": 0.941}, "r2scan_gap_at_one_k_point_ev": 0.076, "largest_force_left_ev_angstrom": 0.188, "structure_from_learned_potential": {"lattice_angstrom": [[9.228, 5.328, 0.0], [-9.228, 5.328, 0.0], [0.0, 0.0, 47.811]], "sites_fractional": [["Si", 0.9997, 0.5025, 0.5728], ["Si", 0.1687, 0.8341, 0.5729], ["Si", 0.0024, 0.0059, 0.5761], ["Si", 0.167, 0.3351, 0.5739], ["Si", 0.3349, 0.6664, 0.5726], ["Si", 0.3305, 0.1664, 0.5732], ["Si", 0.4986, 0.4974, 0.5744], ["Si", 0.6681, 0.833, 0.5733], ["Si", 0.5027, 0.0034, 0.5714], ["Si", 0.6725, 0.3399, 0.5747], ["Si", 0.8361, 0.6684, 0.5733], ["Si", 0.8337, 0.1694, 0.5732], ["C", 0.1681, 0.6685, 0.5597], ["C", 0.3336, 0.0009, 0.56], ["C", 0.1654, 0.1677, 0.5605], ["C", 0.334, 0.4994, 0.5599], ["C", 0.503, 0.8352, 0.5599], ["C", 0.5004, 0.3324, 0.5607], ["C", 0.6673, 0.6662, 0.5609], ["C", 0.8348, 0.0009, 0.5611], ["C", 0.6686, 0.1708, 0.5598], ["C", 0.835, 0.5036, 0.5595], ["C", 0.0022, 0.8376, 0.5613], ["C", 0.0008, 0.3353, 0.5604], ["Si", 0.1667, 0.6669, 0.5205], ["Si", 0.3332, 0.0002, 0.5204], ["Si", 0.1661, 0.1667, 0.5209], ["Si", 0.3333, 0.4994, 0.5207], ["Si", 0.5008, 0.8335, 0.5204], ["Si", 0.5, 0.3332, 0.5211], ["Si", 0.6665, 0.6662, 0.5209], ["Si", 0.8339, 0.0, 0.5211], ["Si", 0.6672, 0.1678, 0.5206], ["Si", 0.8332, 0.5005, 0.5205], ["Si", 0.0003, 0.8344, 0.5211], ["Si", 0.0002, 0.3337, 0.5208], ["C", 0.1667, 0.5, 0.5075], ["C", 0.3333, 0.8333, 0.5075], ["C", 0.1667, 1.0, 0.5075], ["C", 0.3333, 0.3333, 0.5075], ["C", 0.5, 0.6667, 0.5075], ["C", 0.5, 0.1667, 0.5075], ["C", 0.6667, 0.5, 0.5075], ["C", 0.8333, 0.8333, 0.5075], ["C", 0.6667, 1.0, 0.5075], ["C", 0.8333, 0.3333, 0.5075], ["C", 0.0, 0.6667, 0.5075], ["C", 0.0, 0.1667, 0.5075], ["Si", 0.1667, 0.5, 0.4679], ["Si", 0.3333, 0.8333, 0.4679], ["Si", 0.1667, 1.0, 0.4679], ["Si", 0.3333, 0.3333, 0.4679], ["Si", 0.5, 0.6667, 0.4679], ["Si", 0.5, 0.1667, 0.4679], ["Si", 0.6667, 0.5, 0.4679], ["Si", 0.8333, 0.8333, 0.4679], ["Si", 0.6667, 1.0, 0.4679], ["Si", 0.8333, 0.3333, 0.4679], ["Si", 0.0, 0.6667, 0.4679], ["Si", 0.0, 0.1667, 0.4679], ["C", 0.1667, 0.6667, 0.4547], ["C", 0.3333, 0.0, 0.4547], ["C", 0.1667, 0.1667, 0.4547], ["C", 0.3333, 0.5, 0.4547], ["C", 0.5, 0.8333, 0.4547], ["C", 0.5, 0.3333, 0.4547], ["C", 0.6667, 0.6667, 0.4547], ["C", 0.8333, 0.0, 0.4547], ["C", 0.6667, 0.1667, 0.4547], ["C", 0.8333, 0.5, 0.4547], ["C", 0.0, 0.8333, 0.4547], ["C", 0.0, 0.3333, 0.4547], ["Si", 0.1667, 0.6667, 0.4152], ["Si", 0.3333, 0.0, 0.4152], ["Si", 0.1667, 0.1667, 0.4152], ["Si", 0.3333, 0.5, 0.4152], ["Si", 0.5, 0.8333, 0.4152], ["Si", 0.5, 0.3333, 0.4152], ["Si", 0.6667, 0.6667, 0.4152], ["Si", 0.8333, 0.0, 0.4152], ["Si", 0.6667, 0.1667, 0.4152], ["Si", 0.8333, 0.5, 0.4152], ["Si", 0.0, 0.8333, 0.4152], ["Si", 0.0, 0.3333, 0.4152], ["C", 1.0, 0.5, 0.4021], ["C", 0.1667, 0.8333, 0.4021], ["C", 0.0, 0.0, 0.4021], ["C", 0.1667, 0.3333, 0.4021], ["C", 0.3333, 0.6667, 0.4021], ["C", 0.3333, 0.1667, 0.4021], ["C", 0.5, 0.5, 0.4021], ["C", 0.6667, 0.8333, 0.4021], ["C", 0.5, 1.0, 0.4021], ["C", 0.6667, 0.3333, 0.4021], ["C", 0.8333, 0.6667, 0.4021], ["C", 0.8333, 0.1667, 0.4021], ["Si", 1.0, 0.5, 0.3625], ["Si", 0.1667, 0.8333, 0.3625], ["Si", 0.0, 0.0, 0.3625], ["Si", 0.1667, 0.3333, 0.3625], ["Si", 0.3333, 0.6667, 0.3625], ["Si", 0.3333, 0.1667, 0.3625], ["Si", 0.5, 0.5, 0.3625], ["Si", 0.6667, 0.8333, 0.3625], ["Si", 0.5, 1.0, 0.3625], ["Si", 0.6667, 0.3333, 0.3625], ["Si", 0.8333, 0.6667, 0.3625], ["Si", 0.8333, 0.1667, 0.3625], ["C", 0.1667, 0.6667, 0.3493], ["C", 0.3333, 0.0, 0.3493], ["C", 0.1667, 0.1667, 0.3493], ["C", 0.3333, 0.5, 0.3493], ["C", 0.5, 0.8333, 0.3493], ["C", 0.5, 0.3333, 0.3493], ["C", 0.6667, 0.6667, 0.3493], ["C", 0.8333, 0.0, 0.3493], ["C", 0.6667, 0.1667, 0.3493], ["C", 0.8333, 0.5, 0.3493], ["C", 0.0, 0.8333, 0.3493], ["C", 0.0, 0.3333, 0.3493], ["H", 0.1667, 0.6667, 0.327], ["H", 0.3333, 0.0, 0.327], ["H", 0.1667, 0.1667, 0.327], ["H", 0.3333, 0.5, 0.327], ["H", 0.5, 0.8333, 0.327], ["H", 0.5, 0.3333, 0.327], ["H", 0.6667, 0.6667, 0.327], ["H", 0.8333, 0.0, 0.327], ["H", 0.6667, 0.1667, 0.327], ["H", 0.8333, 0.5, 0.327], ["H", 0.0, 0.8333, 0.327], ["H", 0.0, 0.3333, 0.327], ["Si", 0.9983, 0.5015, 1.0], ["Si", 0.1675, 0.8381, 0.9996], ["Si", 0.9951, 0.9968, 0.0014], ["Si", 0.1703, 0.3384, 0.0], ["Si", 0.3328, 0.6701, 0.9972], ["Si", 0.3331, 0.1683, 0.9999], ["Si", 0.4995, 0.5009, 0.001], ["Si", 0.6654, 0.8323, 0.9993], ["Si", 0.5025, 0.0026, 0.9972], ["Si", 0.6681, 0.3342, 0.0015], ["Si", 0.834, 0.6674, 0.0019], ["Si", 0.8356, 0.1695, 0.9953], ["C", 0.1664, 0.6691, 0.0121], ["C", 0.3339, 0.0007, 0.0129], ["C", 0.1639, 0.1669, 0.0132], ["C", 0.3341, 0.5047, 0.0134], ["C", 0.4993, 0.8338, 0.012], ["C", 0.5004, 0.3337, 0.0142], ["C", 0.6678, 0.6692, 0.0141], ["C", 0.8305, 0.0018, 0.0124], ["C", 0.67, 0.1673, 0.0122], ["C", 0.8341, 0.5002, 0.0145], ["C", 0.0017, 0.8345, 0.0143], ["C", 0.9997, 0.3346, 0.012], ["Si", 0.1673, 0.6673, 0.052], ["Si", 0.3337, 0.9999, 0.0521], ["Si", 0.1663, 0.1668, 0.0524], ["Si", 0.3335, 0.5015, 0.0524], ["Si", 0.4996, 0.8333, 0.0516], ["Si", 0.4999, 0.3329, 0.0528], ["Si", 0.6672, 0.6674, 0.0529], ["Si", 0.8323, 0.0009, 0.052], ["Si", 0.6675, 0.1661, 0.0517], ["Si", 0.8335, 0.5003, 0.0532], ["Si", 0.0003, 0.8332, 0.0531], ["Si", 0.9992, 0.333, 0.0518], ["C", 0.1667, 0.5, 0.0657], ["C", 0.3333, 0.8333, 0.0657], ["C", 0.1667, 1.0, 0.0657], ["C", 0.3333, 0.3333, 0.0657], ["C", 0.5, 0.6667, 0.0657], ["C", 0.5, 0.1667, 0.0657], ["C", 0.6667, 0.5, 0.0657], ["C", 0.8333, 0.8333, 0.0657], ["C", 0.6667, 1.0, 0.0657], ["C", 0.8333, 0.3333, 0.0657], ["C", 0.0, 0.6667, 0.0657], ["C", 0.0, 0.1667, 0.0657], ["Si", 0.1667, 0.5, 0.1053], ["Si", 0.3333, 0.8333, 0.1053], ["Si", 0.1667, 1.0, 0.1053], ["Si", 0.3333, 0.3333, 0.1053], ["Si", 0.5, 0.6667, 0.1053], ["Si", 0.5, 0.1667, 0.1053], ["Si", 0.6667, 0.5, 0.1053], ["Si", 0.8333, 0.8333, 0.1053], ["Si", 0.6667, 1.0, 0.1053], ["Si", 0.8333, 0.3333, 0.1053], ["Si", 0.0, 0.6667, 0.1053], ["Si", 0.0, 0.1667, 0.1053], ["C", 0.1667, 0.6667, 0.1185], ["C", 0.3333, 0.0, 0.1185], ["C", 0.1667, 0.1667, 0.1185], ["C", 0.3333, 0.5, 0.1185], ["C", 0.5, 0.8333, 0.1185], ["C", 0.5, 0.3333, 0.1185], ["C", 0.6667, 0.6667, 0.1185], ["C", 0.8333, 0.0, 0.1185], ["C", 0.6667, 0.1667, 0.1185], ["C", 0.8333, 0.5, 0.1185], ["C", 0.0, 0.8333, 0.1185], ["C", 0.0, 0.3333, 0.1185], ["Si", 0.1667, 0.6667, 0.158], ["Si", 0.3333, 0.0, 0.158], ["Si", 0.1667, 0.1667, 0.158], ["Si", 0.3333, 0.5, 0.158], ["Si", 0.5, 0.8333, 0.158], ["Si", 0.5, 0.3333, 0.158], ["Si", 0.6667, 0.6667, 0.158], ["Si", 0.8333, 0.0, 0.158], ["Si", 0.6667, 0.1667, 0.158], ["Si", 0.8333, 0.5, 0.158], ["Si", 0.0, 0.8333, 0.158], ["Si", 0.0, 0.3333, 0.158], ["C", 1.0, 0.5, 0.171], ["C", 0.1667, 0.8333, 0.171], ["C", 0.0, 0.0, 0.171], ["C", 0.1667, 0.3333, 0.171], ["C", 0.3333, 0.6667, 0.171], ["C", 0.3333, 0.1667, 0.171], ["C", 0.5, 0.5, 0.171], ["C", 0.6667, 0.8333, 0.171], ["C", 0.5, 1.0, 0.171], ["C", 0.6667, 0.3333, 0.171], ["C", 0.8333, 0.6667, 0.171], ["C", 0.8333, 0.1667, 0.171], ["Si", 1.0, 0.5, 0.2107], ["Si", 0.1667, 0.8333, 0.2107], ["Si", 0.0, 0.0, 0.2107], ["Si", 0.1667, 0.3333, 0.2107], ["Si", 0.3333, 0.6667, 0.2107], ["Si", 0.3333, 0.1667, 0.2107], ["Si", 0.5, 0.5, 0.2107], ["Si", 0.6667, 0.8333, 0.2107], ["Si", 0.5, 1.0, 0.2107], ["Si", 0.6667, 0.3333, 0.2107], ["Si", 0.8333, 0.6667, 0.2107], ["Si", 0.8333, 0.1667, 0.2107], ["C", 0.1667, 0.6667, 0.2238], ["C", 0.3333, 0.0, 0.2238], ["C", 0.1667, 0.1667, 0.2238], ["C", 0.3333, 0.5, 0.2238], ["C", 0.5, 0.8333, 0.2238], ["C", 0.5, 0.3333, 0.2238], ["C", 0.6667, 0.6667, 0.2238], ["C", 0.8333, 0.0, 0.2238], ["C", 0.6667, 0.1667, 0.2238], ["C", 0.8333, 0.5, 0.2238], ["C", 0.0, 0.8333, 0.2238], ["C", 0.0, 0.3333, 0.2238], ["H", 0.1667, 0.6667, 0.2462], ["H", 0.3333, 0.0, 0.2462], ["H", 0.1667, 0.1667, 0.2462], ["H", 0.3333, 0.5, 0.2462], ["H", 0.5, 0.8333, 0.2462], ["H", 0.5, 0.3333, 0.2462], ["H", 0.6667, 0.6667, 0.2462], ["H", 0.8333, 0.0, 0.2462], ["H", 0.6667, 0.1667, 0.2462], ["H", 0.8333, 0.5, 0.2462], ["H", 0.0, 0.8333, 0.2462], ["H", 0.0, 0.3333, 0.2462], ["O", 0.9997, 0.7712, 0.6633], ["Zn", 0.8895, 0.8063, 0.8739], ["O", 0.7775, 0.72, 0.8363], ["N", 0.2331, 0.0953, 0.8652], ["Zn", 0.6906, 0.542, 0.9563], ["N", 0.6571, 0.4614, 0.7825], ["O", 0.1771, 0.4863, 0.8423], ["O", 0.3419, 0.2969, 0.8062], ["O", 0.3196, 0.1568, 0.6078], ["Zn", 0.8245, 0.1719, 0.6858], ["O", 0.0789, 0.5726, 0.6607], ["Zn", 0.4748, 0.1306, 0.6918], ["O", 0.231, 0.5754, 0.7803], ["Zn", 0.9576, 0.6804, 0.9555], ["Zn", 0.0347, 0.1267, 0.7015], ["O", 0.9998, 0.7168, 0.8681], ["Zn", 0.426, 0.0052, 0.7435], ["Y", 0.6653, 0.1723, 0.6353], ["N", 0.1034, 0.1465, 0.9207], ["O", 0.6177, 0.7573, 0.694], ["O", 0.7044, 0.0065, 0.6575], ["Y", 0.8674, 0.5265, 0.6412], ["Y", 0.4892, 0.5012, 0.6925], ["Zn", 0.3389, 0.5102, 0.6258], ["O", 0.6974, 0.5804, 0.6643], ["O", 0.506, 0.6258, 0.806], ["Zn", 0.3349, 0.9908, 0.6296], ["N", 0.2237, 0.8459, 0.8241], ["Zn", 0.7146, 0.9086, 0.8586], ["O", 0.9978, 0.5141, 0.6066], ["O", 0.0753, 0.8625, 0.7203], ["O", 0.7799, 0.3208, 0.6719], ["Zn", 0.1301, 0.4444, 0.6799], ["N", 0.3311, 0.1747, 0.9651], ["Zn", 0.3779, 0.6203, 0.835], ["Y", 0.0626, 0.148, 0.878], ["N", 0.6879, 0.3534, 0.6102], ["O", 0.9769, 0.9685, 0.9677], ["N", 0.338, 0.668, 0.608], ["Zn", 0.493, 0.8323, 0.6248], ["O", 0.4555, 0.1602, 0.6529], ["Y", 0.6556, 0.8941, 0.7324], ["Zn", 0.0735, 0.5238, 0.7504], ["N", 0.8472, 0.1741, 0.959], ["N", 0.5169, 0.2811, 0.9141], ["O", 0.6407, 0.9468, 0.7756], ["Zn", 0.8353, 0.0103, 0.628], ["O", 0.5092, 0.7951, 0.8553], ["O", 0.6811, 0.349, 0.9675], ["O", 0.8251, 0.1643, 0.6071], ["Y", 0.0191, 0.5147, 0.8717], ["O", 0.3076, 0.4444, 0.6647], ["Zn", 0.0349, 0.2688, 0.9383], ["Zn", 0.3497, 0.8595, 0.9419], ["Y", 0.9696, 0.7117, 0.8196], ["N", 0.4847, 0.9667, 0.7105], ["Y", 0.8458, 0.765, 0.6947], ["N", 0.3172, 0.9012, 0.9018], ["Zn", 0.6995, 0.3249, 0.8449], ["Zn", 0.4218, 0.8459, 0.8812], ["N", 0.3375, 0.0893, 0.762], ["O", 0.4731, 0.5398, 0.7368], ["Zn", 0.1983, 0.8913, 0.8662], ["Zn", 0.5041, 0.3244, 0.6241], ["O", 0.8119, 0.024, 0.8255], ["N", 0.4958, 0.4906, 0.6106], ["Zn", 0.378, 0.2436, 0.8427], ["Y", 0.3499, 0.4591, 0.7738], ["O", 0.8045, 0.582, 0.7201], ["O", 0.843, 0.6764, 0.6084], ["Zn", 0.7223, 0.4096, 0.6993], ["Y", 0.6401, 0.4882, 0.8926], ["Zn", 0.2285, 0.7368, 0.7937], ["Y", 0.1695, 0.0942, 0.7888], ["Zn", 0.0608, 0.4362, 0.8082], ["O", 0.6671, 0.8283, 0.609], ["N", 0.5065, 0.0105, 0.9623], ["N", 0.3321, 0.6799, 0.9609], ["O", 0.1488, 0.2407, 0.7612], ["O", 0.9044, 0.4742, 0.8273], ["N", 0.5057, 0.5048, 0.9662], ["Zn", 0.6625, 0.6486, 0.6276], ["Zn", 0.1697, 0.5474, 0.9403], ["O", 0.3585, 0.8416, 0.6567], ["O", 0.5639, 0.4088, 0.8504], ["O", 0.8218, 0.5739, 0.9249], ["N", 0.0063, 0.0166, 0.6131], ["O", 0.1704, 0.3349, 0.6081], ["Zn", 0.4974, 0.1714, 0.9483], ["Zn", 0.9668, 0.2237, 0.7496], ["Zn", 0.6146, 0.5277, 0.8178], ["O", 0.4998, 0.5592, 0.9108], ["O", 0.145, 0.5646, 0.7139], ["O", 0.5198, 0.3171, 0.7061], ["Y", 0.1754, 0.7574, 0.6899], ["N", 0.8464, 0.942, 0.8884], ["Zn", 0.0098, 0.8528, 0.6274], ["O", 0.9717, 0.8839, 0.7921], ["Y", 0.35, 0.3456, 0.9345], ["O", 0.668, 0.8236, 0.9649], ["O", 0.0174, 0.6533, 0.7746], ["O", 0.1877, 0.3578, 0.9664], ["Y", 0.8329, 0.9768, 0.9368], ["O", 0.5011, 0.003, 0.6062], ["O", 0.9883, 0.5094, 0.9656], ["Y", 0.1759, 0.2039, 0.6429], ["Zn", 0.157, 0.0376, 0.9469], ["Zn", 0.5022, 0.2556, 0.7845], ["O", 0.0187, 0.238, 0.6682], ["Zn", 0.4926, 0.6587, 0.9453], ["Y", 0.7433, 0.1396, 0.7993], ["Zn", 0.8266, 0.4482, 0.7796], ["N", 0.9289, 0.3396, 0.7757], ["Zn", 0.5271, 0.8693, 0.6791], ["O", 0.7728, 0.7867, 0.7501], ["Y", 0.7367, 0.8261, 0.7972], ["Zn", 0.4065, 0.0029, 0.8222], ["Zn", 0.66, 0.5641, 0.7488], ["Zn", 0.1774, 0.6554, 0.6262], ["N", 0.5725, 0.1751, 0.8181], ["Y", 0.8136, 0.3482, 0.93], ["O", 0.1711, 0.8352, 0.6084], ["Zn", 0.9651, 0.7837, 0.7542], ["Zn", 0.3822, 0.1128, 0.8949], ["N", 0.8645, 0.0927, 0.7197], ["Zn", 0.236, 0.0767, 0.7258], ["O", 0.2015, 0.1314, 0.69], ["O", 0.1516, 0.8381, 0.9645], ["O", 0.7908, 0.3721, 0.8815], ["N", 0.0462, 0.4214, 0.912]]}, "structure_after_r2scan": {"lattice_angstrom": [[9.228, 5.328, 0.0], [-9.228, 5.328, 0.0], [0.0, 0.0, 47.811]], "sites_fractional": [["Si", 0.9991, 0.5015, 0.5731], ["Si", 0.1672, 0.8326, 0.5735], ["Si", 0.0006, 0.0031, 0.5756], ["Si", 0.1651, 0.3334, 0.5735], ["Si", 0.3352, 0.6678, 0.5737], ["Si", 0.3288, 0.1641, 0.5734], ["Si", 0.4972, 0.4955, 0.5742], ["Si", 0.6691, 0.8309, 0.5725], ["Si", 0.5003, 0.0009, 0.5721], ["Si", 0.6709, 0.337, 0.5744], ["Si", 0.8342, 0.666, 0.5729], ["Si", 0.8321, 0.1665, 0.5729], ["C", 0.168, 0.6676, 0.5603], ["C", 0.3321, 0.999, 0.5603], ["C", 0.1648, 0.1665, 0.5603], ["C", 0.3328, 0.4999, 0.5603], ["C", 0.5024, 0.834, 0.5602], ["C", 0.4989, 0.3303, 0.5607], ["C", 0.6658, 0.6633, 0.5603], ["C", 0.8343, 0.9997, 0.5605], ["C", 0.6665, 0.1677, 0.56], ["C", 0.8341, 0.5015, 0.5595], ["C", 0.001, 0.8353, 0.5613], ["C", 0.999, 0.3337, 0.5604], ["Si", 0.167, 0.6668, 0.5207], ["Si", 0.3329, 0.9998, 0.5206], ["Si", 0.1659, 0.1664, 0.5208], ["Si", 0.3332, 0.4999, 0.5208], ["Si", 0.5005, 0.8333, 0.5206], ["Si", 0.4998, 0.3328, 0.521], ["Si", 0.6662, 0.6655, 0.5207], ["Si", 0.834, 0.0001, 0.5208], ["Si", 0.6666, 0.1672, 0.5206], ["Si", 0.8331, 0.5, 0.5205], ["Si", 0.0003, 0.834, 0.5211], ["Si", 0.9998, 0.3334, 0.5208], ["C", 0.1667, 0.5, 0.5075], ["C", 0.3333, 0.8333, 0.5075], ["C", 0.1667, 1.0, 0.5075], ["C", 0.3333, 0.3333, 0.5075], ["C", 0.5, 0.6667, 0.5075], ["C", 0.5, 0.1667, 0.5075], ["C", 0.6667, 0.5, 0.5075], ["C", 0.8333, 0.8333, 0.5075], ["C", 0.6667, 1.0, 0.5075], ["C", 0.8333, 0.3333, 0.5075], ["C", 0.0, 0.6667, 0.5075], ["C", 0.0, 0.1667, 0.5075], ["Si", 0.1667, 0.5, 0.4679], ["Si", 0.3333, 0.8333, 0.4679], ["Si", 0.1667, 1.0, 0.4679], ["Si", 0.3333, 0.3333, 0.4679], ["Si", 0.5, 0.6667, 0.4679], ["Si", 0.5, 0.1667, 0.4679], ["Si", 0.6667, 0.5, 0.4679], ["Si", 0.8333, 0.8333, 0.4679], ["Si", 0.6667, 1.0, 0.4679], ["Si", 0.8333, 0.3333, 0.4679], ["Si", 0.0, 0.6667, 0.4679], ["Si", 0.0, 0.1667, 0.4679], ["C", 0.1667, 0.6667, 0.4547], ["C", 0.3333, 0.0, 0.4547], ["C", 0.1667, 0.1667, 0.4547], ["C", 0.3333, 0.5, 0.4547], ["C", 0.5, 0.8333, 0.4547], ["C", 0.5, 0.3333, 0.4547], ["C", 0.6667, 0.6667, 0.4547], ["C", 0.8333, 0.0, 0.4547], ["C", 0.6667, 0.1667, 0.4547], ["C", 0.8333, 0.5, 0.4547], ["C", 0.0, 0.8333, 0.4547], ["C", 0.0, 0.3333, 0.4547], ["Si", 0.1667, 0.6667, 0.4152], ["Si", 0.3333, 0.0, 0.4152], ["Si", 0.1667, 0.1667, 0.4152], ["Si", 0.3333, 0.5, 0.4152], ["Si", 0.5, 0.8333, 0.4152], ["Si", 0.5, 0.3333, 0.4152], ["Si", 0.6667, 0.6667, 0.4152], ["Si", 0.8333, 0.0, 0.4152], ["Si", 0.6667, 0.1667, 0.4152], ["Si", 0.8333, 0.5, 0.4152], ["Si", 0.0, 0.8333, 0.4152], ["Si", 0.0, 0.3333, 0.4152], ["C", 1.0, 0.5, 0.4021], ["C", 0.1667, 0.8333, 0.4021], ["C", 0.0, 0.0, 0.4021], ["C", 0.1667, 0.3333, 0.4021], ["C", 0.3333, 0.6667, 0.4021], ["C", 0.3333, 0.1667, 0.4021], ["C", 0.5, 0.5, 0.4021], ["C", 0.6667, 0.8333, 0.4021], ["C", 0.5, 1.0, 0.4021], ["C", 0.6667, 0.3333, 0.4021], ["C", 0.8333, 0.6667, 0.4021], ["C", 0.8333, 0.1667, 0.4021], ["Si", 1.0, 0.5, 0.3625], ["Si", 0.1667, 0.8333, 0.3625], ["Si", 0.0, 0.0, 0.3625], ["Si", 0.1667, 0.3333, 0.3625], ["Si", 0.3333, 0.6667, 0.3625], ["Si", 0.3333, 0.1667, 0.3625], ["Si", 0.5, 0.5, 0.3625], ["Si", 0.6667, 0.8333, 0.3625], ["Si", 0.5, 1.0, 0.3625], ["Si", 0.6667, 0.3333, 0.3625], ["Si", 0.8333, 0.6667, 0.3625], ["Si", 0.8333, 0.1667, 0.3625], ["C", 0.1667, 0.6667, 0.3493], ["C", 0.3333, 0.0, 0.3493], ["C", 0.1667, 0.1667, 0.3493], ["C", 0.3333, 0.5, 0.3493], ["C", 0.5, 0.8333, 0.3493], ["C", 0.5, 0.3333, 0.3493], ["C", 0.6667, 0.6667, 0.3493], ["C", 0.8333, 0.0, 0.3493], ["C", 0.6667, 0.1667, 0.3493], ["C", 0.8333, 0.5, 0.3493], ["C", 0.0, 0.8333, 0.3493], ["C", 0.0, 0.3333, 0.3493], ["H", 0.1667, 0.6667, 0.327], ["H", 0.3333, 0.0, 0.327], ["H", 0.1667, 0.1667, 0.327], ["H", 0.3333, 0.5, 0.327], ["H", 0.5, 0.8333, 0.327], ["H", 0.5, 0.3333, 0.327], ["H", 0.6667, 0.6667, 0.327], ["H", 0.8333, 0.0, 0.327], ["H", 0.6667, 0.1667, 0.327], ["H", 0.8333, 0.5, 0.327], ["H", 0.0, 0.8333, 0.327], ["H", 0.0, 0.3333, 0.327], ["Si", 0.9962, 0.4994, 0.0001], ["Si", 0.1648, 0.8351, 0.9993], ["Si", 0.9937, 0.9944, 0.0014], ["Si", 0.1683, 0.336, 0.9996], ["Si", 0.3312, 0.6682, 0.9974], ["Si", 0.3326, 0.1666, 0.0002], ["Si", 0.4976, 0.4982, 0.0001], ["Si", 0.6631, 0.8302, 0.9994], ["Si", 0.5005, 0.0027, 0.9984], ["Si", 0.6674, 0.3338, 0.0009], ["Si", 0.8316, 0.665, 0.0015], ["Si", 0.8337, 0.1661, 0.9952], ["C", 0.165, 0.6673, 0.0119], ["C", 0.3308, 0.9988, 0.013], ["C", 0.1624, 0.1653, 0.0128], ["C", 0.3324, 0.5022, 0.0128], ["C", 0.4976, 0.833, 0.0118], ["C", 0.4992, 0.3317, 0.0137], ["C", 0.6645, 0.6665, 0.0137], ["C", 0.829, 0.9995, 0.0122], ["C", 0.6684, 0.1664, 0.0118], ["C", 0.8321, 0.4981, 0.0144], ["C", 0.0002, 0.8327, 0.0141], ["C", 0.9982, 0.3323, 0.0115], ["Si", 0.1668, 0.6669, 0.0521], ["Si", 0.3332, 0.9994, 0.0526], ["Si", 0.1665, 0.1666, 0.0526], ["Si", 0.3333, 0.5011, 0.0522], ["Si", 0.4994, 0.8332, 0.0519], ["Si", 0.4999, 0.333, 0.0527], ["Si", 0.6665, 0.6668, 0.0528], ["Si", 0.832, 0.0003, 0.0521], ["Si", 0.6676, 0.1663, 0.0519], ["Si", 0.8331, 0.4997, 0.0532], ["Si", 1.0, 0.8326, 0.0531], ["Si", 0.999, 0.3326, 0.0518], ["C", 0.1667, 0.5, 0.0657], ["C", 0.3333, 0.8333, 0.0657], ["C", 0.1667, 1.0, 0.0657], ["C", 0.3333, 0.3333, 0.0657], ["C", 0.5, 0.6667, 0.0657], ["C", 0.5, 0.1667, 0.0657], ["C", 0.6667, 0.5, 0.0657], ["C", 0.8333, 0.8333, 0.0657], ["C", 0.6667, 1.0, 0.0657], ["C", 0.8333, 0.3333, 0.0657], ["C", 0.0, 0.6667, 0.0657], ["C", 0.0, 0.1667, 0.0657], ["Si", 0.1667, 0.5, 0.1053], ["Si", 0.3333, 0.8333, 0.1053], ["Si", 0.1667, 1.0, 0.1053], ["Si", 0.3333, 0.3333, 0.1053], ["Si", 0.5, 0.6667, 0.1053], ["Si", 0.5, 0.1667, 0.1053], ["Si", 0.6667, 0.5, 0.1053], ["Si", 0.8333, 0.8333, 0.1053], ["Si", 0.6667, 1.0, 0.1053], ["Si", 0.8333, 0.3333, 0.1053], ["Si", 0.0, 0.6667, 0.1053], ["Si", 0.0, 0.1667, 0.1053], ["C", 0.1667, 0.6667, 0.1185], ["C", 0.3333, 0.0, 0.1185], ["C", 0.1667, 0.1667, 0.1185], ["C", 0.3333, 0.5, 0.1185], ["C", 0.5, 0.8333, 0.1185], ["C", 0.5, 0.3333, 0.1185], ["C", 0.6667, 0.6667, 0.1185], ["C", 0.8333, 0.0, 0.1185], ["C", 0.6667, 0.1667, 0.1185], ["C", 0.8333, 0.5, 0.1185], ["C", 0.0, 0.8333, 0.1185], ["C", 0.0, 0.3333, 0.1185], ["Si", 0.1667, 0.6667, 0.158], ["Si", 0.3333, 0.0, 0.158], ["Si", 0.1667, 0.1667, 0.158], ["Si", 0.3333, 0.5, 0.158], ["Si", 0.5, 0.8333, 0.158], ["Si", 0.5, 0.3333, 0.158], ["Si", 0.6667, 0.6667, 0.158], ["Si", 0.8333, 0.0, 0.158], ["Si", 0.6667, 0.1667, 0.158], ["Si", 0.8333, 0.5, 0.158], ["Si", 0.0, 0.8333, 0.158], ["Si", 0.0, 0.3333, 0.158], ["C", 1.0, 0.5, 0.171], ["C", 0.1667, 0.8333, 0.171], ["C", 0.0, 0.0, 0.171], ["C", 0.1667, 0.3333, 0.171], ["C", 0.3333, 0.6667, 0.171], ["C", 0.3333, 0.1667, 0.171], ["C", 0.5, 0.5, 0.171], ["C", 0.6667, 0.8333, 0.171], ["C", 0.5, 1.0, 0.171], ["C", 0.6667, 0.3333, 0.171], ["C", 0.8333, 0.6667, 0.171], ["C", 0.8333, 0.1667, 0.171], ["Si", 1.0, 0.5, 0.2107], ["Si", 0.1667, 0.8333, 0.2107], ["Si", 0.0, 0.0, 0.2107], ["Si", 0.1667, 0.3333, 0.2107], ["Si", 0.3333, 0.6667, 0.2107], ["Si", 0.3333, 0.1667, 0.2107], ["Si", 0.5, 0.5, 0.2107], ["Si", 0.6667, 0.8333, 0.2107], ["Si", 0.5, 1.0, 0.2107], ["Si", 0.6667, 0.3333, 0.2107], ["Si", 0.8333, 0.6667, 0.2107], ["Si", 0.8333, 0.1667, 0.2107], ["C", 0.1667, 0.6667, 0.2238], ["C", 0.3333, 0.0, 0.2238], ["C", 0.1667, 0.1667, 0.2238], ["C", 0.3333, 0.5, 0.2238], ["C", 0.5, 0.8333, 0.2238], ["C", 0.5, 0.3333, 0.2238], ["C", 0.6667, 0.6667, 0.2238], ["C", 0.8333, 0.0, 0.2238], ["C", 0.6667, 0.1667, 0.2238], ["C", 0.8333, 0.5, 0.2238], ["C", 0.0, 0.8333, 0.2238], ["C", 0.0, 0.3333, 0.2238], ["H", 0.1667, 0.6667, 0.2462], ["H", 0.3333, 0.0, 0.2462], ["H", 0.1667, 0.1667, 0.2462], ["H", 0.3333, 0.5, 0.2462], ["H", 0.5, 0.8333, 0.2462], ["H", 0.5, 0.3333, 0.2462], ["H", 0.6667, 0.6667, 0.2462], ["H", 0.8333, 0.0, 0.2462], ["H", 0.6667, 0.1667, 0.2462], ["H", 0.8333, 0.5, 0.2462], ["H", 0.0, 0.8333, 0.2462], ["H", 0.0, 0.3333, 0.2462], ["O", 0.9749, 0.7604, 0.6638], ["Zn", 0.9137, 0.7439, 0.8923], ["O", 0.7592, 0.6738, 0.8347], ["N", 0.2209, 0.0487, 0.8632], ["Zn", 0.6965, 0.5493, 0.9562], ["N", 0.6564, 0.4238, 0.7809], ["O", 0.178, 0.4607, 0.8411], ["O", 0.3279, 0.2526, 0.8063], ["O", 0.3165, 0.1546, 0.608], ["Zn", 0.786, 0.124, 0.6895], ["O", 0.0532, 0.5517, 0.6604], ["Zn", 0.4908, 0.1393, 0.6913], ["O", 0.2237, 0.5402, 0.779], ["Zn", 0.9548, 0.6773, 0.956], ["Zn", 0.04, 0.1152, 0.6991], ["O", 0.0124, 0.6823, 0.8676], ["Zn", 0.4492, 0.0165, 0.7393], ["Y", 0.6652, 0.1658, 0.6355], ["N", 0.0942, 0.1338, 0.9177], ["O", 0.5801, 0.7273, 0.6961], ["O", 0.6665, 0.9669, 0.654], ["Y", 0.8544, 0.5203, 0.64], ["Y", 0.4613, 0.4653, 0.6925], ["Zn", 0.3348, 0.5088, 0.6259], ["O", 0.6784, 0.5693, 0.6645], ["O", 0.4963, 0.5828, 0.8034], ["Zn", 0.3306, 0.9766, 0.6324], ["N", 0.2178, 0.8284, 0.8191], ["Zn", 0.7232, 0.8166, 0.859], ["O", 0.9975, 0.515, 0.6068], ["O", 0.0675, 0.861, 0.7216], ["O", 0.7735, 0.2945, 0.6736], ["Zn", 0.0938, 0.4098, 0.6774], ["N", 0.3242, 0.166, 0.9646], ["Zn", 0.3794, 0.5861, 0.8339], ["Y", 0.0324, 0.0716, 0.8744], ["N", 0.6827, 0.3461, 0.6101], ["O", 0.9752, 0.966, 0.9676], ["N", 0.342, 0.6763, 0.6099], ["Zn", 0.5123, 0.8343, 0.6254], ["O", 0.4563, 0.1562, 0.6527], ["Y", 0.6448, 0.8714, 0.734], ["Zn", 0.0587, 0.4728, 0.75], ["N", 0.8387, 0.1654, 0.9583], ["N", 0.4939, 0.2631, 0.9125], ["O", 0.6649, 0.9337, 0.7784], ["Zn", 0.8364, 0.0093, 0.6286], ["O", 0.5176, 0.7575, 0.854], ["O", 0.6768, 0.3471, 0.9663], ["O", 0.8219, 0.1581, 0.607], ["Y", 0.0151, 0.4756, 0.8709], ["O", 0.2843, 0.4269, 0.6635], ["Zn", 0.0281, 0.2543, 0.9368], ["Zn", 0.3451, 0.8474, 0.941], ["Y", 0.9555, 0.6719, 0.8207], ["N", 0.5473, 0.0028, 0.7094], ["Y", 0.8182, 0.7539, 0.6956], ["N", 0.3321, 0.8796, 0.8994], ["Zn", 0.6808, 0.2832, 0.8478], ["Zn", 0.4377, 0.8177, 0.8801], ["N", 0.3452, 0.0614, 0.7623], ["O", 0.4511, 0.4877, 0.7374], ["Zn", 0.209, 0.8557, 0.8629], ["Zn", 0.5003, 0.318, 0.6244], ["O", 0.8364, 0.9893, 0.8315], ["N", 0.4913, 0.4851, 0.6105], ["Zn", 0.3617, 0.2127, 0.8438], ["Y", 0.3298, 0.4082, 0.774], ["O", 0.8333, 0.5844, 0.7185], ["O", 0.8377, 0.6713, 0.608], ["Zn", 0.7451, 0.4034, 0.7011], ["Y", 0.6226, 0.4707, 0.8912], ["Zn", 0.2143, 0.7023, 0.791], ["Y", 0.1711, 0.0341, 0.7912], ["Zn", 0.0622, 0.4057, 0.8075], ["O", 0.6745, 0.8233, 0.6075], ["N", 0.4876, 0.0115, 0.9627], ["N", 0.3323, 0.6757, 0.9606], ["O", 0.1404, 0.172, 0.7593], ["O", 0.897, 0.4322, 0.8263], ["N", 0.504, 0.4963, 0.9648], ["Zn", 0.6564, 0.6442, 0.6277], ["Zn", 0.1659, 0.5392, 0.9415], ["O", 0.3164, 0.8302, 0.6637], ["O", 0.5496, 0.3741, 0.8501], ["O", 0.8243, 0.5793, 0.921], ["N", 0.0037, 0.012, 0.6125], ["O", 0.1673, 0.3339, 0.6077], ["Zn", 0.4937, 0.1754, 0.9475], ["Zn", 0.9551, 0.1625, 0.7503], ["Zn", 0.6048, 0.4842, 0.8159], ["O", 0.4855, 0.5457, 0.909], ["O", 0.1123, 0.5224, 0.7129], ["O", 0.5447, 0.3228, 0.7082], ["Y", 0.1233, 0.7209, 0.6926], ["N", 0.8406, 0.8713, 0.8926], ["Zn", 0.0037, 0.8479, 0.6276], ["O", 0.9585, 0.8367, 0.791], ["Y", 0.3384, 0.3389, 0.9331], ["O", 0.6602, 0.8201, 0.9648], ["O", 0.0055, 0.611, 0.7741], ["O", 0.1811, 0.3468, 0.9654], ["Y", 0.8287, 0.9615, 0.9367], ["O", 0.4958, 0.9972, 0.607], ["O", 0.9852, 0.5079, 0.9654], ["Y", 0.1719, 0.1978, 0.6409], ["Zn", 0.1494, 0.0309, 0.9457], ["Zn", 0.5061, 0.2196, 0.7851], ["O", 0.9882, 0.1968, 0.6658], ["Zn", 0.4883, 0.649, 0.945], ["Y", 0.7647, 0.1104, 0.8063], ["Zn", 0.8242, 0.4045, 0.7815], ["N", 0.9296, 0.2931, 0.7758], ["Zn", 0.4928, 0.8449, 0.6811], ["O", 0.7467, 0.7419, 0.749], ["Y", 0.7297, 0.7849, 0.7961], ["Zn", 0.4106, 0.9696, 0.8209], ["Zn", 0.6442, 0.5179, 0.747], ["Zn", 0.1757, 0.6546, 0.6287], ["N", 0.5794, 0.1415, 0.8187], ["Y", 0.8188, 0.3445, 0.9309], ["O", 0.1676, 0.8327, 0.6091], ["Zn", 0.9487, 0.7388, 0.7525], ["Zn", 0.3692, 0.0828, 0.8945], ["N", 0.8607, 0.0403, 0.7176], ["Zn", 0.2228, 0.073, 0.7296], ["O", 0.2276, 0.1579, 0.6923], ["O", 0.1504, 0.834, 0.9637], ["O", 0.7817, 0.3465, 0.8826], ["N", 0.0445, 0.4158, 0.9132]]}, "definitions": "The barrier for holes is the channel's valence edge less the insulator's, and that for electrons is the insulator's conduction edge less the channel's. By our own rule, the glass's valence edge passes over one filled level for every 20 anions, which in oxides usually puts it 0.2 to 0.7 eV under the highest, and with nitrogen can put it further. Its conduction edge passes over up to as many empty levels that are spread over fewer than ten atoms.", "notes_on_the_results": {"known_limit": "Against 12 measured cases on GaN and SiC, ten of this method's conduction edges were within about 0.8 eV, as often high as low. MgO's was about 3 eV too low, and that of an oxide of Al and Ti 1.5 eV too high. So a change in the barrier for electrons between insulators was no better than predicting none. "}, "run_times": ["r²SCAN and HSE06 on the channel's crystal (8 atoms): 8 s on 16 vCPUs (Intel Xeon).", "melt, quench and vibrations of the glass with PET-MAD, 6 runs (126 atoms): 3,114 to 3,399 s each on 4 vCPUs (AMD EPYC).", "r²SCAN relaxation of the glass in the DFT code, 6 runs (126 atoms): 199 to 712 s each on 16 vCPUs (AMD EPYC, Intel Xeon).", "levels of the glass in the DFT code, once with HSE06 and twice with dielectric-dependent PBE0, 6 runs (126 atoms): 423 to 978 s each on 16 vCPUs (AMD EPYC, Intel Xeon).", "melt and quench of the insulator on the channel with PET-MAD, 10 runs (298 atoms): 937 to 2,145 s each on 16 vCPUs (AMD EPYC).", "r²SCAN relaxation of the stack in the DFT code, 10 runs (394 atoms): 238 to 745 s each on 16 vCPUs (AMD EPYC, Intel Xeon)."]}